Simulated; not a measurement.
{"material": "amorphous B₅₇C₂₅N₁₈ at 1.877 g/cm³", "nominal_atomic_percent": {"B": 57.0, "C": 25.0, "N": 18.0}, "how_its_cells_were_made": "Learned potentials (NEPs) cooled 6 melts of about 100 atoms (starting temperature 3400 to 4100 K) at 7.4 to 130 K/ps, at the stated density. Of several coolings of each, the amorphous one of lowest energy was annealed by the learned potential PET-MAD. The amorphous ones were 5 from NEP89. VASP, in r²SCAN+rVV10 without spin, then relaxed each glass's atoms at 0 K. Springs hindered gas molecules from forming while it was hot. The density is an input. So fast a quench leaves far more dangling bonds than a real film has, and the composition may really crystallise or unmix.", "remarks": ["Some of these results are doubtful; see the notes after them."], "cell": "Number 3 of 5. One cell's values scatter about the glass's.", "atoms_in_the_cell": {"B": 56, "C": 25, "N": 18}, "structure": {"method": "A learned potential's quench, last relaxed in r²SCAN+rVV10 by our DFT code.", "cubic_cell_side_angstrom": 10.08, "positions_angstrom": {"B": [[6.19, 0.04, 6.11], [9.67, 5.61, 0.14], [1.34, 9.46, 2.2], [6.32, 6.43, 7.32], [5.71, 10.03, 8.21], [4.76, 7.42, 1.73], [0.68, 7.57, 7.27], [2.39, 7.67, 5.25], [7.64, 1.15, 8.12], [1.66, 5.67, 3.91], [1.84, 9.92, 7.18], [2.15, 3.53, 7.28], [7.54, 8.59, 7.92], [5.89, 5.12, 0.28], [0.23, 9.66, 8.66], [4.08, 5.93, 4.17], [2.1, 5.71, 6.21], [1.24, 3.61, 2.17], [9.29, 6.68, 4.31], [3.77, 9.37, 3.84], [9.09, 9.73, 2.67], [3.19, 5.39, 1.9], [1.83, 1.37, 0.97], [3.42, 3.77, 5.03], [0.62, 5.37, 8.14], [6.47, 8.3, 10.0], [5.78, 4.54, 1.85], [9.78, 3.96, 4.2], [7.32, 7.79, 5.57], [6.82, 5.97, 4.12], [4.77, 1.55, 4.34], [7.6, 5.32, 9.38], [3.33, 0.84, 10.03], [7.36, 3.37, 9.19], [8.87, 6.67, 9.16], [3.38, 2.82, 1.16], [0.28, 5.44, 2.48], [5.14, 7.92, 5.11], [6.18, 9.38, 3.58], [3.62, 1.75, 6.38], [4.4, 3.52, 2.6], [4.54, 0.51, 7.2], [8.76, 8.93, 0.34], [6.33, 6.19, 1.69], [4.25, 4.24, 1.12], [9.64, 1.9, 3.17], [2.87, 7.66, 3.12], [6.58, 4.32, 6.58], [5.92, 5.54, 8.71], [4.05, 0.24, 2.11], [0.34, 7.86, 3.82], [3.88, 8.75, 1.26], [2.64, 1.56, 8.69], [8.0, 4.86, 1.73], [6.96, 8.69, 2.2], [1.3, 3.54, 9.64]], "C": [[4.26, 9.65, 0.13], [4.95, 0.28, 3.38], [6.62, 4.3, 8.14], [8.72, 3.54, 5.15], [3.69, 8.42, 5.01], [5.41, 6.29, 4.91], [5.49, 9.34, 9.51], [0.93, 0.14, 0.91], [7.38, 4.24, 0.44], [6.41, 8.95, 5.08], [6.88, 5.19, 2.79], [3.27, 1.38, 1.49], [2.83, 9.08, 2.48], [2.96, 0.72, 7.33], [7.65, 3.65, 5.75], [2.85, 5.23, 4.9], [5.84, 5.58, 6.12], [3.88, 6.55, 2.69], [1.77, 5.07, 2.37], [0.65, 9.14, 7.4], [6.26, 7.6, 1.27], [5.01, 1.14, 5.87], [7.13, 10.03, 7.43], [10.03, 9.75, 10.08], [4.28, 2.98, 3.96]], "N": [[9.94, 6.61, 7.98], [7.92, 6.75, 4.67], [9.34, 5.4, 1.56], [8.25, 9.05, 1.69], [7.95, 2.16, 8.84], [1.76, 7.09, 6.4], [0.51, 4.73, 9.44], [1.62, 2.93, 0.9], [1.94, 2.82, 8.53], [0.34, 3.06, 3.22], [7.94, 8.18, 9.35], [1.53, 4.82, 7.16], [7.23, 7.51, 7.02], [3.08, 3.06, 6.25], [8.82, 0.93, 3.16], [10.08, 5.39, 4.02], [0.25, 9.03, 3.06], [1.69, 7.25, 3.93]]}}, "density": {"method": "It's an input.", "g_per_cm3": 1.88}, "pressure": {"method": "The static pressure at that density, in r²SCAN+rVV10 by our DFT code.", "known_error": "It was within 1.5 GPa of VASP's in 19 films. It depends on the quench, and isn't a prediction of a deposited film's stress.", "gpa": -0.1}, "thermal_conductivity": {"method": "Calculated by the harmonic theory of Allen and Feldman, in r²SCAN+rVV10 without spin, by our plane-wave PAW DFT code. That relaxed the cell's atoms again at its volume, to 0.003 eV/Å, and found its force constants by perturbation theory, at 500 eV and the k-point (¼, ¼, ¼). They were interpolated to 4×4×4 wavevectors. The long-ranged forces of the Born charges are left out in this cell, where the filled and empty levels at that k-point, which may be a defect's, lie within 0.5 eV, and the levels there are smeared by 0.05 eV. A mode's diffusivity sums its couplings to the others by the heat flux, and we gave that sum's delta function a Gaussian's standard deviation of 2.2 meV, which is four spacings of the lower half of the modes. The modes have Bose–Einstein statistics, and the structure is frozen at every temperature. Anharmonicity, the long free paths of sound waves, any electrons' heat and a film's interfaces are left out.", "known_error": "It failed its check, and can read far too low. For 17 films of silicon nitride, silicon and carbon at room temperature, it gave a median 0.7 of the measured value, and 0.4 to 1.0 for eight in ten. It told them apart no better than one constant does. Hydrogenated silicon came out at a third of the measured value, and a bulk diamond-like carbon at under a tenth. Three carbon films read 0.8 to 1.5 at room temperature, and 0.4 to 0.9 at 100 K.", "cautions": ["Some of these results are doubtful; see the notes after them."], "at_300_k_w_per_m_k": 1.25, "along_x_y_and_z_at_300_k_w_per_m_k": [1.11, 1.27, 1.36], "by_temperature_w_per_m_k": {"100 K": 0.361, "150 K": 0.617, "200 K": 0.861, "250 K": 1.07, "300 K": 1.25, "400 K": 1.5, "500 K": 1.66, "600 K": 1.77}, "notes_on_the_results": {"cautions": ["In this cell, halving or doubling the Gaussian changes the value at 100 K by 11%."]}}, "notes_on_the_results": {"remarks": ["1 of the 6 melts ended with crystallites or stacked layers, and is left out."]}, "run_times": ["r²SCAN+rVV10 relaxation, perturbation theory and Allen–Feldman sums in our DFT code (99 atoms): 422 s on 16 vCPUs (AMD EPYC)."]}